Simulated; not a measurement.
{"formula": "Ca2Ru2Ga2C", "space_group": "C2/m", "property": "orbital make-up of the electronic states", "method": {"name": "r²SCAN, with Löwdin's projections of the states", "program": "our DFT code", "known_error": "In our tests on 61 crystals, our DFT code and VASP agreed within 0.05 eV on a centre and 1 point on a share nine times in ten, but another choice of orbitals often changes a share by 10 to 60% of itself, and typically moves a centre by 0.1 eV, or by 0.3 for an early metal's d and 0.7 for a metal's p."}, "notes": ["Our DFT code projects the states on free atoms' orbitals, made orthogonal by Löwdin's method, and our own script averages over energy, so counts and shares are approximate.", "A shell's centre is the mean energy of the middle 80% of its filled states, over all its element's atoms, and its marks are the means around their 10% and 90% points. Its count includes its share of the bonds, so a formally empty shell has one too.", "Energies are from the Fermi level, and states are counted down to −12 eV, or −17 for Ga 4s, Ga 4p and C 2p. A shell may have gaps between its marks, so its centre is a mean and needn't be a level. Weight in a distant band can pull a mark far out, and the centre too.", "Densities of states are of both spins, and are converged to about 5%, except beside narrow peaks and in dips. Those at the Fermi level are averaged over about 0.1 eV, so beside a steep edge they take in its tail.", "The rest of the states lies in shells that aren't named, such as most elements' outer s, or in no orbital, as between the atoms. Most metals' empty p shells aren't projected on, so their neighbours' counts and shares take in part of that weight.", "The empty d shell of Ca is projected on for the shares, and not for the counts.", "The d shell of Ca is wide enough to take in part of the neighbours' states, so its weight at the Fermi level can be too high."], "structure": {"cell": {"a": 11.111, "b": 4.148, "c": 7.277, "beta": 129.81}, "sites": [["Ca", "4i", 0.4351, 0, 0.7045], ["Ru", "4i", 0.196, 0, 0.0865], ["Ga", "4i", 0.156, 0, 0.7066], ["C", "2a", 0, 0, 0]], "relaxed_in": "r²SCAN", "starting_structure": "a calculated one from the Alexandria database"}, "values": {"filled_shells": {"Ru 4d": {"electrons_per_atom": 7.4, "centre_eV": -2.45, "lower_mark_eV": -5.1, "upper_mark_eV": -0.8}, "Ga 4s": {"electrons_per_atom": 1.3, "centre_eV": -6.41, "lower_mark_eV": -7.7, "upper_mark_eV": -2.7}, "Ga 4p": {"electrons_per_atom": 2.5, "centre_eV": -2.1, "lower_mark_eV": -4.8, "upper_mark_eV": -0.4}, "C 2p": {"electrons_per_atom": 3.1, "centre_eV": -4.1, "lower_mark_eV": -4.9, "upper_mark_eV": -1.4}}, "states_at_the_fermi_level_per_eV_per_atom": 0.58, "mean_states_per_eV_per_atom_in_ranges_from_the_fermi_level": {"−1.5 to 0 eV": 0.72, "−0.3 to 0 eV": 0.54, "0 to 0.3 eV": 0.44, "0 to 1.5 eV": 0.38}, "shares_at_the_fermi_level_percent": {"Ru 4d": 40, "Ga 4p": 24, "Ca 3d": 20, "C 2p": 5, "Ga 4s": 3, "the rest": 8}, "states_at_the_fermi_level_per_eV_per_atom_of_its_element": {"Ca 3d": 0.4, "Ru 4d": 0.81, "Ga 4s": 0.067, "Ga 4p": 0.49, "C 2p": 0.2}}, "ground_state": {"method": "r²SCAN", "program": "our DFT code", "energy_above_hull_meV_per_atom": 0, "magnetic_order": "none"}, "notes_on_the_results": {"notes": ["Within 1.5 eV of the Fermi level the density of states, per eV and atom and averaged over about 0.1 eV, is highest (1.17) at −1.20 eV. It stays above half of that from −2.43 to −0.58 eV, which reaches beyond those 1.5 eV. Within 1.5 eV of the Fermi level it is lowest (0.25) at +0.95 eV."]}, "run_times": {"this_property": ["Our DFT code, r²SCAN single point with density of states, 2 runs (7 atoms, 10×10×10 k-mesh, 18×18×18 k-mesh for the density of states): 55 to 57 s each on 16 vCPUs (AMD EPYC).", "Of these, the runs added for the analysis of the shells (methods run: r²SCAN) used 15 vCPU-minutes.", "Of these, the runs added for the analysis of the Fermi level (methods run: r²SCAN) used 15 vCPU-minutes.", "A calculation may also rest on runs that weren't added for it."]}}